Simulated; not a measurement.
{"formula": "PrCo2Ge2", "space_group": "I4/mmm", "property": "magnetic ground state among collinear orders", "method": {"name": "r²SCAN", "program": "our DFT code", "known_error": "On metals of V to Ni other than oxides and halides in our tests, it told rightly whether a magnet has a net moment or is an antiferromagnet in 82 of 96, made strong magnets' net moments 14% too large on average, and gave moments to 13 of 22 that have no magnetic order. Its competing phases and elements may have used one too. Put on one zero, their energies agreed within 0.13 meV per atom in nine of ten, but about one magnetic run in fifty ended in another state."}, "notes": ["The moments are spins alone, and a site's is that within a sphere whose radius is about 0.4 of its atom's shortest bond.", "Pr is calculated as trivalent, with its 4f electrons held in the core, so their moment and levels are left out. Its PAW file is pslibrary's, regenerated with an added f projector that was set by agreement with VASP.", "r²SCAN can give a metal moments that are too large, or that the real one lacks, and can choose the wrong order."], "caution": "Some of these results are doubtful; see the notes after them.", "values": {"magnetic_order_without_4f_moments": "antiferromagnetic", "kind_of_order_is_decided_in_this_method": true, "net_moment_without_4f_moments_μB_per_formula_unit": 0.0, "site_moments_without_4f_moments_μB": {"Co": [1.12, -1.12]}, "list_of_orders": [{"order": "the ground state's order (spins opposed in half of the Co–Co pairs at 2.92 Å, all at 4.13 Å and all at 4.94 Å)", "energy_meV_per_magnetic_atom": -14.0}, {"order": "spins opposed in half of the Co–Co pairs at 2.92 Å, all at 4.13 Å and none at 4.94 Å", "energy_meV_per_magnetic_atom": -7.4}, {"order": "spins opposed in half of the Co–Co pairs at 2.92 Å, all at 4.13 Å and half at 4.94 Å", "energy_meV_per_magnetic_atom": -7.1}, {"order": "parallel spins (0.9 μB on Co)", "energy_meV_per_magnetic_atom": 0}, {"order": "spins opposed in all of the Co–Co pairs at 2.92 Å, none at 4.13 Å and none at 4.94 Å", "energy_meV_per_magnetic_atom": 32}]}, "structure": {"cell": {"a": 4.106, "c": 10.023}, "sites": [["Pr", "2a", 0, 0, 0], ["Co", "4d", 0, 0.5, 0.25], ["Ge", "4e", 0, 0, 0.3644]], "relaxed_in": "r²SCAN", "starting_structure": "a calculated one from the Materials Project"}, "measured": ["The measured magnetic order of its Pr atoms is antiferromagnetic, in an incommensurate pattern, sinusoidally modulated along c, by neutron diffraction, at low temperature (quoted by Kong et al., arXiv:1311.3321, 2013). The calculation holds the 4f electrons of Pr in the core, and so leaves out their moments.", "A real order can be non-collinear, or repeat over a longer distance than any of the few arrangements that are calculated."], "ground_state": {"method": "r²SCAN", "program": "our DFT code", "energy_above_hull_meV_per_atom": 0}, "notes_on_the_results": {"notes": ["By their coarse meshes of k-points, the list's energies can be several meV off.", "Spins are opposed in half of the Co–Co pairs at 2.90 Å and in all at 4.11 Å.", "This is the lowest state found from ten collinear starts. The list's distances and energies, per Co, are from rougher runs with fewer k-points, on the structure relaxed from parallel spins. With the two compared states relaxed and with the full k-points, this state lies 30 meV per Co below parallel spins. The list leaves out further states, from +6.4 up.", "In its magnetic order, a distortion strains the crystal by up to 1.2%, which is averaged out in the structure that is given."]}}